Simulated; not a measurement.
{"formula": "Ag4Au3Ga2", "space_group": "C2/m", "property": "plasma frequency and Fermi velocity", "method": {"name": "r²SCAN", "program": "The DFT code and BoltzTraP2 26.3.1", "known_error": "In our tests on 28 metals, its plasma frequencies missed the measured ones by 13% in the median and were mostly too high, most of all in the magnets Fe and FeSn, at 1.7 and 2.6 times the measured."}, "notes": ["BoltzTraP2 interpolated the bands from 3032 irreducible k-points. The sums over the Fermi surface are at 300 K, without spin–orbit coupling. The plasma frequency is Drude's, unscreened. All electrons are taken to have one mean free path λ, which isn't calculated. Correlations that make electrons heavier are left out."], "values": {"plasma_frequency_eV": 6.65, "rms_fermi_velocity_1e5_m_per_s": 10.7, "resistivity_times_mean_free_path_1e-16_ohm_m2": 12.5, "lowest_plasma_frequency_eV": 6.21, "highest_plasma_frequency_eV": 6.94, "resistivity_times_mean_free_path_along_best_axis_1e-16_ohm_m2": 11.2, "resistivity_times_mean_free_path_along_worst_axis_1e-16_ohm_m2": 14.3}, "structure": {"cell": {"a": 9.48, "b": 4.198, "c": 8.554, "beta": 115.85}, "sites": [["Ag", "4i", 0.0153, 0, 0.6711], ["Ag", "4i", 0.3402, 0, 0.0982], ["Au", "2a", 0, 0, 0], ["Au", "4i", 0.3256, 0, 0.4369], ["Ga", "4i", 0.3345, 0, 0.7665]], "relaxed_in": "r²SCAN", "starting_structure": "a calculated one from the Alexandria database"}, "ground_state": {"method": "r²SCAN", "program": "dft", "energy_above_hull_meV_per_atom": 56, "magnetic_order": "none"}, "notes_on_the_results": {"notes": ["The plasma frequency is 6.94 eV at 18° from the normal to the ab plane, 6.78 along b and 6.21 at 18° from a, with a root mean square of 6.65. On their own k-mesh, these sums have 0.25 states per eV and atom at the Fermi level.", "The resistivity times λ is 11.2 × 10⁻¹⁶ Ω m² at 12° from [101], 12.5 along b and 14.3 at 6° from [10−1], with a harmonic mean of 12.5."]}, "run_times": {"this_property": ["r²SCAN single point with band energies, 11 runs (9 atoms, 288 k-points): from 8 s (bands at 134 k-points) to 23 s (bands at 758 k-points) on 16 vCPUs (AMD EPYC), summing to 3.1 min.", "BoltzTraP2, band interpolation and Boltzmann transport, 4 runs (9 atoms, 6 bands): from 12 s (404 irreducible k-points) to 47 s (3,032 irreducible k-points) on 4 vCPUs (Intel Xeon), summing to 86 s.", "Together these used 55 vCPU-minutes."]}}